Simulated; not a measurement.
{"material": "amorphous La₂₉Hf₂₆Al₂₄Zr₂₁ oxynitride with 6% N", "nominal_atomic_percent": {"Al": 8.94, "Hf": 9.69, "La": 10.8, "N": 3.76, "O": 58.98, "Zr": 7.82}, "how_its_cells_were_made": "The learned potential PET-MAD-S 1.6 cooled 6 melts of about 101 atoms (starting temperature 4300 to 4500 K) at 95 to 99 K/ps, with its pressure corrected to DFT's, to 45% of their starting temperature, and then to 300 K in a few ps. VASP, in r²SCAN+rVV10 without spin, then relaxed each glass's atoms and volume at 0 K. Springs kept the hot anions from pairing. So fast a quench leaves more disorder than a real glass has, and the composition may really crystallise or unmix.", "cell": "Number 3 of 6. One cell's values scatter about the glass's.", "atoms_in_the_cell": {"Al": 9, "Hf": 10, "La": 11, "N": 4, "O": 60, "Zr": 8}, "structure": {"method": "A learned potential's quench, last relaxed in r²SCAN+rVV10 by our DFT code.", "cubic_cell_side_angstrom": 11.017, "positions_angstrom": {"Al": [[3.3, 3.79, 5.79], [8.46, 2.24, 8.79], [6.44, 6.11, 1.11], [5.07, 6.35, 4.54], [1.25, 7.95, 2.07], [1.01, 8.17, 7.15], [0.13, 1.73, 9.57], [5.97, 1.76, 6.86], [5.58, 0.11, 9.08]], "Hf": [[4.43, 1.48, 4.23], [0.66, 10.75, 1.14], [4.22, 4.52, 1.62], [7.26, 7.65, 9.13], [8.27, 8.9, 2.0], [1.68, 6.54, 4.61], [9.45, 1.99, 5.99], [8.52, 4.32, 0.1], [2.26, 9.8, 9.48], [0.91, 4.59, 0.41]], "La": [[6.93, 10.07, 5.29], [0.24, 4.94, 8.06], [5.07, 9.4, 0.76], [10.61, 9.84, 4.47], [0.51, 2.81, 3.49], [6.16, 4.75, 7.75], [1.97, 0.83, 6.69], [7.29, 3.86, 3.63], [9.57, 9.98, 8.14], [8.69, 6.87, 5.96], [4.66, 8.77, 7.23]], "N": [[10.58, 0.2, 10.48], [4.88, 8.2, 4.75], [1.42, 1.53, 1.77], [5.13, 2.12, 8.64]], "O": [[8.4, 8.78, 3.96], [2.64, 7.98, 8.16], [6.29, 1.32, 4.92], [5.14, 0.63, 10.93], [7.33, 10.43, 1.12], [6.04, 0.03, 7.3], [10.1, 3.79, 6.58], [0.64, 5.07, 3.9], [3.75, 10.91, 5.37], [8.88, 8.55, 10.0], [9.08, 2.52, 4.12], [0.21, 1.13, 5.27], [2.29, 4.25, 1.79], [5.38, 5.55, 2.94], [4.56, 6.18, 0.45], [9.6, 2.65, 10.18], [2.28, 3.35, 7.17], [2.73, 7.46, 3.0], [6.09, 4.21, 0.75], [4.65, 2.63, 2.56], [5.35, 6.94, 8.52], [7.81, 2.42, 1.02], [3.49, 5.44, 5.11], [3.95, 4.76, 8.74], [10.11, 5.39, 10.32], [8.09, 6.12, 8.0], [1.46, 9.67, 2.79], [8.02, 5.32, 1.85], [0.03, 7.66, 8.67], [8.91, 5.41, 4.24], [10.03, 1.47, 8.06], [10.3, 4.1, 1.59], [3.46, 8.46, 10.49], [1.73, 5.88, 10.04], [3.88, 2.98, 0.02], [4.88, 3.0, 6.0], [3.83, 10.53, 8.58], [1.0, 9.95, 7.81], [4.13, 10.98, 2.77], [1.83, 1.16, 9.0], [7.32, 6.15, 10.55], [2.72, 2.53, 4.67], [0.11, 7.55, 3.55], [7.54, 0.9, 9.65], [7.45, 8.61, 7.22], [0.88, 8.74, 0.4], [7.64, 2.43, 7.13], [0.99, 6.45, 6.46], [7.41, 3.58, 9.51], [6.08, 9.39, 9.55], [10.35, 8.57, 6.33], [2.62, 10.74, 0.26], [8.9, 10.97, 5.96], [6.37, 5.62, 5.51], [9.79, 10.53, 2.05], [6.6, 7.83, 1.64], [0.66, 6.41, 1.3], [1.94, 8.69, 5.47], [1.09, 3.31, 9.84], [9.46, 7.51, 1.4]], "Zr": [[10.55, 7.41, 10.55], [3.54, 6.61, 9.67], [6.02, 2.47, 10.66], [3.3, 9.3, 4.05], [10.0, 5.91, 2.68], [3.33, 1.33, 1.25], [3.21, 2.91, 9.03], [8.73, 0.71, 0.42]]}}, "density": {"method": "The volume that VASP's r²SCAN+rVV10 gave after the learned potential's quench.", "known_error": "It was 4% from the measured density (root mean square) in 45 oxide glasses and dense films.", "g_per_cm3": 6.58}, "thermal_conductivity": {"method": "Calculated by the harmonic theory of Allen and Feldman, in r²SCAN+rVV10 without spin, by our plane-wave PAW DFT code. That relaxed the cell's atoms again at its volume, to 0.003 eV/Å, and found its force constants by perturbation theory, at 500 eV and Γ. They were interpolated to 4×4×4 wavevectors, with the long-ranged forces of the Born charges. A mode's diffusivity sums its couplings to the others by the heat flux, and we gave that sum's delta function a Gaussian's standard deviation of 1.1 meV, which is four spacings of the lower half of the modes. The modes have Bose–Einstein statistics, and the structure is frozen at every temperature. Anharmonicity, the long free paths of sound waves, any electrons' heat and a film's interfaces are left out.", "known_error": "It usually reads low, and it failed its check on films. For about 55 bulk oxide glasses at room temperature, it gave a median 0.8 of the measured value, and 0.65 to 1.1 for eight in ten. About a quarter of those were measured as diffusivities, which we multiplied by our own heat capacities. For 19 oxide and nitride films the median was 0.8 too, but that range was 0.5 to 1.6, and it predicted the changes between one laboratory's films no better than assuming none. In–Zn and In–Ga–Zn oxides read 0.45 to 0.75, and no oxide of Hf or Zr could be checked. Other temperatures are nearly unchecked, and the cold values can be much lower still, as Si₃N₄'s was at 100 K.", "at_300_k_w_per_m_k": 0.787, "along_x_y_and_z_at_300_k_w_per_m_k": [0.798, 0.803, 0.762], "by_temperature_w_per_m_k": {"100 K": 0.374, "150 K": 0.527, "200 K": 0.644, "250 K": 0.728, "300 K": 0.787, "400 K": 0.862, "500 K": 0.903, "600 K": 0.927}}, "dielectric_response": {"method": "Perturbation theory in r²SCAN+rVV10 by our DFT code, on a shifted 2×2×2 mesh, with the ions' part from the harmonic modes at Γ. One soft mode can dominate that part in a cell.", "known_error": "These weren't themselves checked against measurements. In 356 oxide cells both constants were a median 2% above those of a method in VASP, whose static constant erred by about 25% against measured oxides. That one was 1.6 to 1.8 times too high for five of nine films with much La or Zr, and only 0.4 to 0.6 of the four highest measured constants, those of Nb₂O₅, SrTa₂O₆, LaLuO₃ and a bismuth borate.", "electronic_dielectric_constant": 4.32, "static_dielectric_constant": 21.3, "mean_born_charges_e": {"Al": 2.97, "Hf": 4.84, "La": 4.22, "N": -2.94, "O": -2.47, "Zr": 4.8}}, "run_times": ["r²SCAN+rVV10 relaxation, perturbation theory with a field and Allen–Feldman sums in our DFT code (102 atoms): 637 s on 16 vCPUs (AMD EPYC)."]}